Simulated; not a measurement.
{"formula": "LiHo3Ge2O8F2", "space_group": "C2/c", "property": "relaxed structure and formation energy", "method": {"name": "r²SCAN", "program": "our DFT code", "known_error": "On compounds of trivalent lanthanides with 4f in the core in our tests, it missed measured volumes by 1.5% and five formation enthalpies by 0.1 eV per atom on average. Its competing phases and elements may have used any of our builds. Put on one zero, their energies agreed within 0.13 meV per atom in nine of ten, but about one magnetic run in fifty ended in another state."}, "notes": ["A learned potential took the relaxation's first steps, and DFT finished it. No distortion of lower symmetry was looked for, except any that an order of spins or orbitals brings, so the crystal may be unstable against one.", "The hull is built from a list of measured and predicted phases of these elements, in the same method. Most of those were relaxed by a learned potential and then loosely by DFT, which in a few left the potential's cell as it was.", "A label such as Ho1 counts that element's sites, in the structure's order.", "Our list of phases has no other structure of this formula, so none was compared.", "Ho is calculated as trivalent, with its 4f electrons held in the core, so their moment and levels are left out. Its PAW file is pslibrary's, regenerated with an added f projector that was set by agreement with VASP.", "Holding 4f in the core leaves false steps in formation energy from one lanthanide to the next. In our tests against measurement, and relative to La₂O₃, the sesquioxides in plain r²SCAN are bound too weakly by 0.4 eV for each Pr, 0.25 for Nd and 0.1 for Sm, and too strongly by up to 0.1 for Tb to Er and 0.2 for Tm. Gd's and Lu's, with 4f in the valence, are 0.15 and 0.2 too weak on that scale. The steps are smaller in alloys. The energy above the hull mostly cancels these steps. A frozen 4f shell overstates the lanthanides' contraction. In our r²SCAN tests against measured cells, insulators' volumes were typically 2% too large with Pr or Nd and 1 to 2% too small with Dy to Tm, against 0.5% too large with Y, La or Lu.", "The gap in r²SCAN is usually too narrow, but the 4f levels that are left out, above all Pr's and Tb's, can really lie inside a wide gap, and make the real one narrower still."], "structure": {"cell": {"a": 17.533, "b": 5.04, "c": 11.574, "beta": 130.71}, "sites": [["Li", "4c", 0.25, 0.25, 0], ["Ho", "4e", 0, 0.7104, 0.25], ["Ho", "8f", 0.1212, 0.2939, 0.1496], ["Ge", "8f", 0.1455, 0.2645, 0.4901], ["O", "8f", 0.0329, 0.4229, 0.4283], ["O", "8f", 0.1321, 0.0796, 0.9756], ["O", "8f", 0.1556, 0.4313, 0.3665], ["O", "8f", 0.2285, 0.4055, 0.6712], ["F", "8f", 0.0701, 0.0929, 0.6676]], "relaxed_in": "r²SCAN", "before_relaxation": {"source": "a measured one from the Crystallography Open Database", "space_group": "C2/c", "cell": {"a": 17.648, "b": 5.016, "c": 11.67, "beta": 130.97}, "sites": [["Li", "4c", 0.25, 0.25, 0], ["Ho", "4e", 0, 0.7115, 0.25], ["Ho", "8f", 0.1214, 0.2944, 0.1508], ["Ge", "8f", 0.1451, 0.2654, 0.4898], ["O", "8f", 0.0342, 0.418, 0.4295], ["O", "8f", 0.1311, 0.074, 0.9752], ["O", "8f", 0.1541, 0.429, 0.3677], ["O", "8f", 0.2278, 0.402, 0.6673], ["F", "8f", 0.0722, 0.105, 0.6678]]}}, "values": {"formation_energy_eV_per_atom": -3.178, "energy_above_hull_meV_per_atom": 7, "band_gap_eV": 5.06, "gap_is_direct": true, "least_direct_gap_eV": 5.06, "density_g_per_cm3": 6.97, "volume_Å3_per_atom": 12.11, "magnetic_order_without_4f_moments": "none", "dimensions_of_bonding": 3, "is_polar": false, "nearest_neighbours_Å": {"Ge–O": 1.74, "Li–O": 2.08, "Ho–F": 2.21}, "neighbours": {"Li": "6 O (2 at 2.08, 2 at 2.09 and 2 at 2.84 Å)", "Ho1": "2 F at 2.22 Å and 6 O (2 at 2.27, 2 at 2.33 and 2 at 2.54 Å)", "Ho2": "1 F at 2.21 Å and 6 O at 2.26 to 2.41 Å", "Ge": "4 O (2 at 1.74, 1 at 1.76 and 1 at 1.79 Å) [GeO₄, with angles of 98, 110, 111 and 118°]", "O1": "1 Ge at 1.79 Å and 3 Ho (1 at 2.27, 1 at 2.32 and 1 at 2.41 Å)", "O2 and O3": "1 Ge at 1.74 to 1.76 Å, 1 Li at 2.08 to 2.09 Å and 2 Ho at 2.27 to 2.54 Å", "O4": "1 Ge at 1.74 Å, 2 Ho at 2.26 and 2.30 Å and 1 Li at 2.84 Å", "F": "2 Ho at 2.21 and 2.22 Å (144° apart)"}, "shortest_distances_of_other_pairs_Å": {"Li–Ge": 3.01, "Li–F": 3.09, "Ho–Ge": 3.09, "Li–Ho": 3.33, "Ge–Ge": 3.52, "Ho–Ho": 3.62}, "lowest_mixture_of_other_formulas": [{"formula": "Ho2Ge2O7", "space_group": "Fd-3m", "share_of_atoms": 0.688, "formation_energy_eV_per_atom": -2.89, "structure_is_from": "the Materials Project"}, {"formula": "HoOF", "space_group": "R-3m", "share_of_atoms": 0.188, "formation_energy_eV_per_atom": -4.275, "structure_is_from": "the Materials Project"}, {"formula": "LiF", "space_group": "Fm-3m", "share_of_atoms": 0.125, "formation_energy_eV_per_atom": -3.171, "structure_is_from": "the Materials Project"}], "energy_above_that_mixture_meV_per_atom": 7}, "measured": ["Measured at an unlisted temperature: a = 17.648 Å, b = 5.016 Å, c = 11.670 Å and β = 130.97° (Zhurnal Strukturnoi Khimii 32, 173, 1991; COD 1534964). The relaxed volume is 0.6% smaller. In the measured cell, the relaxed fractional coordinates put every atom within 0.07 Å of its measured place.", "Measured: volume 12.19 Å³/atom (diffraction)."], "notes_on_the_results": {"notes": ["Through its 6 O, Li shares edges with 4 Ho and 2 Ge, and corners with 4 Ho and 2 Ge. Through its 6 O and 2 F, Ho1 shares edges with 2 Li, 4 Ho and 2 Ge, and corners with 2 Ho and 2 Ge. Through its 6 O and 1 F, Ho2 shares edges with 1 Li, 3 Ho and 1 Ge, and corners with 2 Li, 3 Ho and 4 Ge. Through its 4 O, Ge shares edges with 1 Li and 2 Ho, and corners with 1 Li and 5 Ho.", "The formation energy is relative to bcc Li, hcp Ho (taken without spin, though weak 5d moments would lower that metal by about 20 meV per atom in r²SCAN with 4f frozen), diamond Ge, O₂ molecules and F₂ molecules.", "The relaxed crystal is itself among the listed phases, one from the Materials Project, and the Materials Project or the COD lists a sample in its space group.", "No moments survive from a start with parallel spins.", "The band gap is direct, at Γ."]}, "run_times": {"relaxation_and_ground_state": ["The learned potential PET-OMat, first guess at the structure, which DFT may not use (32 atoms): 10 s on 4 vCPUs (Intel Xeon).", "Our DFT code, r²SCAN single point, 2 runs (32 atoms): 12 s (24 k-points, spin-polarised) and 14 s (120 k-points) on 16 vCPUs (AMD EPYC).", "Our DFT code, r²SCAN relaxation (32 atoms, 24 k-points, 6 steps): 17 s on 16 vCPUs (AMD EPYC).", "Our DFT code, r²SCAN single point with band energies (32 atoms, 24 k-points, bands at 62 k-points): 17 s on 16 vCPUs (AMD EPYC).", "Our DFT code, r²SCAN single point with band energies (32 atoms, 24 k-points, bands at 5 k-points): 19 s on 4 vCPUs (AMD EPYC).", "Together these used 18 vCPU-minutes."]}}